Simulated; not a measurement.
{"formula": "TiRh2Al8", "space_group": "Immm", "property": "orbital make-up of the electronic states", "method": {"name": "r²SCAN, with Löwdin's projections of the states", "program": "our DFT code", "known_error": "In our tests on 61 crystals, our DFT code and VASP agreed within 0.05 eV on a centre and 1 point on a share nine times in ten, but another choice of orbitals often changes a share by 10 to 60% of itself, and typically moves a centre by 0.1 eV, or by 0.3 for an early metal's d and 0.7 for a metal's p."}, "notes": ["Our DFT code projects the states on free atoms' orbitals, made orthogonal by Löwdin's method, and our own script averages over energy, so counts and shares are approximate.", "A shell's centre is the mean energy of the middle 80% of its filled states, over all its element's atoms, and its marks are the means around their 10% and 90% points. Its count includes its share of the bonds, so a formally empty shell has one too.", "Energies are from the Fermi level, and states are counted down to −12 eV, or −17 for Ti 3d and Al 3p. A shell may have gaps between its marks, so its centre is a mean and needn't be a level. Weight in a distant band can pull a mark far out, and the centre too.", "Densities of states are of both spins, and are converged to about 5%, except beside narrow peaks and in dips. Those at the Fermi level are averaged over about 0.1 eV, so beside a steep edge they take in its tail.", "The rest of the states lies in shells that aren't named, such as most elements' outer s, or in no orbital, as between the atoms. Most metals' empty p shells aren't projected on, so their neighbours' counts and shares take in part of that weight."], "structure": {"cell": {"a": 3.914, "b": 7.52, "c": 11.434}, "sites": [["Ti", "2a", 0, 0, 0], ["Rh", "4i", 0, 0, 0.3], ["Al", "4h", 0, 0.1932, 0.5], ["Al", "4j", 0.5, 0, 0.1571], ["Al", "8l", 0, 0.2749, 0.1595]], "relaxed_in": "r²SCAN", "starting_structure": "a calculated one from the Alexandria database"}, "values": {"filled_shells": {"Ti 3d": {"electrons_per_atom": 3.2, "centre_eV": -1.33, "lower_mark_eV": -4.3, "upper_mark_eV": -0.2}, "Rh 4d": {"electrons_per_atom": 8.5, "centre_eV": -3.21, "lower_mark_eV": -5.2, "upper_mark_eV": -1.5}, "Al 3p": {"electrons_per_atom": 2.1, "centre_eV": -3.81, "lower_mark_eV": -7.9, "upper_mark_eV": -0.7}}, "states_at_the_fermi_level_per_eV_per_atom": 0.28, "mean_states_per_eV_per_atom_in_ranges_from_the_fermi_level": {"−1.5 to 0 eV": 0.49, "−0.3 to 0 eV": 0.45, "0 to 0.3 eV": 0.22, "0 to 1.5 eV": 0.22}, "shares_at_the_fermi_level_percent": {"Al 3p": 45, "Ti 3d": 31, "Rh 4d": 14, "the rest": 11}, "states_at_the_fermi_level_per_eV_per_atom_of_its_element": {"Ti 3d": 0.96, "Rh 4d": 0.21, "Al 3p": 0.17}}, "ground_state": {"method": "r²SCAN", "program": "our DFT code", "energy_above_hull_meV_per_atom": 36, "magnetic_order": "none"}, "notes_on_the_results": {"notes": ["Within 1.5 eV of the Fermi level the density of states, per eV and atom and averaged over about 0.1 eV, is highest (0.62) at −0.30 eV. Within 1.5 eV of the Fermi level it is lowest (0.097) at +0.80 eV."]}, "run_times": {"this_property": ["Our DFT code, r²SCAN single point with density of states (11 atoms, 10×10×10 k-mesh, 19×19×19 k-mesh for the density of states): 42 s on 16 vCPUs (AMD EPYC)."]}}